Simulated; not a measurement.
{"material": "amorphous Si₅₇Mg₄₃ oxynitride with 27% N", "family": "silicate glasses and oxynitrides", "design": {"base": "Si", "second": "Mg", "second_percent": 43, "third": null, "third_percent": 0, "fourth": null, "fourth_percent": 0, "nitrogen": 27}, "nominal_atomic_percent": {"Mg": 18.04, "N": 15.67, "O": 42.37, "Si": 23.92}, "method": "One cell of this glass, which learned potentials quenched from the melt and DFT then relaxed. One cell's values scatter about the glass's. Springs kept the hot anions from pairing. So fast a quench leaves more disorder than a real glass has, and the composition may really crystallise or unmix. VASP then calculated the cells in r²SCAN+rVV10 at one k-point, without spin. A cell counts as relaxed if no force is over 0.15 eV/Å. A learned potential proposes how the ions follow a strain or a field, and directions in which it slides are pinned. That can leave one cell's modulus a fifth too high. The moduli are Voigt's averages, an upper bound. Neighbours are counted within 1.32 times the cation's usual distance to its three nearest anions, and their means are over the cations. The mean bond length averages each kind of bond's median. The formation energy is from the elements' crystals and molecules, whose runs had their own cutoff and k-meshes, with no correction. The electrons' responses are plain r²SCAN's. The spectrum is of independent electrons on a finer mesh, with the empty bands raised by HSE06's shift. Tauc's line is fitted where α is 30,000 to 200,000 per cm, and no gap is given where it ends well below the cells' lowest transitions. The index is at 633 nm, from ε∞ in a finite field, with that spectrum's dispersion.", "check_against_measurements": {"summary": "Against measurements on dense films and bulk glasses of oxides and oxynitrides, this method's mean error, and its root-mean-square error in a change, were: density 1% low and 5% (45 cases); Young's modulus 18% low and 21% (29 cases); index 1% high and 3% (34 cases); dielectric constant κ 3% low and 37% (76 cases); Tauc gap 13% low and 23% (31 cases, and 1 with no value). Over amorphous materials of all sorts, they were 1% high and 2% for 50 bond lengths, and 1% high and 13% for 53 coordination numbers. No formation energy or thermal conductivity was compared.", "properties": {"density": {"bar": "met", "least_change_taken_as_resolved": "12%"}, "Young's modulus": {"bar": "missed, with an error in a change of 21% (23% among films), against a bar of 11% and 64% for predicting no change", "least_change_taken_as_resolved": "26%"}, "refractive index": {"bar": "missed, with an error in a change of 4.1% among films, against a bar of 3.5% and 19% for predicting no change", "least_change_taken_as_resolved": "7%"}, "dielectric constant κ": {"bar": "missed, with an error in a change of 37% (45% among films), against a bar of 15% and 90% for predicting no change", "least_change_taken_as_resolved": "45%"}, "Tauc gap": {"bar": "missed, with an error in a change of 23%, against a bar of 9% and 39% for predicting no change", "least_change_taken_as_resolved": "26%"}, "mean bond length": {"bar": "missed, with an error in a change of 2.7% among films, against a bar of 2% and 22% for predicting no change", "least_change_taken_as_resolved": "4%"}, "mean coordination number": {"bar": "missed, with an error in a change of 13% (15% among films), against a bar of 10% and 69% for predicting no change", "least_change_taken_as_resolved": "17%"}}}, "atoms_in_the_cell": {"Mg": 18, "N": 16, "O": 42, "Si": 24}, "density_g_per_cm3": 2.942, "youngs_modulus_gpa": 147.941, "mean_coordination": 4.405, "mean_bond_length_angstrom": 1.878, "formation_energy_ev_per_atom": -2.442, "bulk_modulus_gpa": 108.233, "shear_modulus_gpa": 58.144, "failures": [], "structure_from_the_learned_potential": {"cubic_cell_side_angstrom": 10.44, "positions_angstrom": {"Mg": [[8.53, 6.439, 5.942], [7.627, 8.025, 8.304], [0.769, 6.626, 2.003], [2.618, 7.106, 9.413], [3.625, 8.945, 6.945], [6.639, 9.577, 4.957], [7.716, 5.972, 0.498], [2.832, 5.855, 6.8], [3.988, 3.888, 4.856], [9.404, 0.788, 8.007], [4.478, 7.225, 4.031], [0.727, 3.822, 6.99], [8.163, 3.529, 6.218], [8.319, 0.904, 3.447], [1.847, 9.85, 9.666], [3.505, 5.667, 1.892], [3.02, 1.913, 8.136], [9.113, 3.516, 1.824]], "N": [[9.984, 7.871, 5.937], [0.542, 9.724, 7.92], [3.51, 0.797, 9.852], [10.261, 3.039, 0.009], [9.793, 7.205, 8.475], [7.845, 5.022, 2.254], [7.733, 4.999, 4.744], [1.233, 2.423, 4.109], [6.236, 0.764, 3.217], [1.019, 4.895, 8.677], [0.66, 1.878, 6.91], [7.563, 2.95, 0.301], [4.52, 6.044, 8.192], [0.006, 4.927, 3.312], [4.87, 2.567, 1.269], [6.252, 10.21, 9.349]], "O": [[9.047, 2.064, 5.014], [8.546, 9.622, 4.305], [5.304, 5.77, 3.014], [2.865, 0.307, 6.947], [4.82, 9.656, 1.153], [1.11, 8.098, 10.338], [3.86, 1.965, 3.809], [5.764, 8.634, 3.463], [5.528, 9.592, 6.643], [4.584, 5.801, 5.631], [8.831, 0.802, 10.046], [8.684, 8.843, 9.89], [3.749, 8.857, 9.105], [1.782, 4.634, 5.599], [5.269, 2.886, 9.114], [7.951, 10.011, 7.38], [1.948, 7.489, 7.468], [7.373, 9.738, 1.432], [8.636, 2.66, 8.084], [5.853, 3.397, 3.76], [2.744, 7.439, 2.731], [0.583, 8.443, 3.45], [8.852, 7.158, 3.743], [4.012, 3.084, 6.825], [6.253, 1.629, 7.09], [8.714, 4.954, 9.376], [3.977, 6.632, 0.277], [9.534, 6.831, 0.848], [2.809, 4.512, 3.336], [0.618, 0.078, 5.242], [0.774, 0.338, 0.432], [2.426, 10.272, 3.245], [2.596, 3.138, 9.908], [6.566, 7.139, 9.76], [1.65, 5.181, 0.873], [9.518, 4.969, 6.882], [6.862, 6.895, 6.849], [5.828, 4.919, 0.092], [6.348, 4.278, 7.04], [2.325, 1.975, 1.737], [3.076, 8.407, 5.029], [9.471, 1.603, 2.104]], "Si": [[6.589, 4.873, 3.421], [1.375, 4.211, 4.021], [1.274, 0.273, 6.775], [7.706, 10.075, 10.337], [9.667, 8.442, 4.413], [5.621, 5.841, 6.926], [5.965, 9.759, 2.315], [9.908, 5.521, 8.379], [3.367, 2.061, 0.507], [5.197, 6.25, 9.75], [10.085, 1.37, 0.629], [5.266, 2.099, 2.926], [5.972, 3.286, 0.123], [2.385, 1.453, 3.262], [9.973, 7.813, 10.106], [8.877, 5.525, 3.533], [6.441, 0.076, 7.625], [0.386, 8.112, 7.338], [5.461, 2.988, 7.523], [2.218, 8.691, 3.665], [8.694, 3.278, 9.575], [0.169, 1.686, 5.219], [1.256, 4.107, 10.176], [4.608, 9.951, 9.985]]}}, "structure_relaxed_by_dft": {"cubic_cell_side_angstrom": 10.425, "positions_angstrom": {"Mg": [[8.521, 6.432, 5.915], [7.625, 8.013, 8.283], [0.786, 6.637, 1.975], [2.605, 7.072, 9.387], [3.631, 8.926, 6.946], [6.641, 9.545, 4.967], [7.69, 5.965, 0.49], [2.845, 5.892, 6.731], [3.982, 3.867, 4.848], [9.391, 0.792, 7.993], [4.477, 7.209, 4.009], [0.744, 3.832, 6.986], [8.152, 3.536, 6.211], [8.302, 0.93, 3.465], [1.851, 9.814, 9.668], [3.51, 5.644, 1.88], [3.017, 1.914, 8.13], [9.126, 3.524, 1.82]], "N": [[9.971, 7.858, 5.927], [0.536, 9.713, 7.923], [3.5, 0.788, 9.848], [10.25, 3.021, 0.007], [9.767, 7.196, 8.463], [7.833, 5.009, 2.24], [7.721, 4.994, 4.732], [1.231, 2.428, 4.112], [6.224, 0.766, 3.214], [1.008, 4.899, 8.683], [0.667, 1.877, 6.917], [7.545, 2.937, 0.311], [4.512, 6.05, 8.159], [0.012, 4.931, 3.291], [4.852, 2.571, 1.27], [6.238, 10.2, 9.344]], "O": [[9.035, 2.073, 5.03], [8.538, 9.624, 4.295], [5.295, 5.765, 2.983], [2.873, 0.3, 6.949], [4.811, 9.632, 1.168], [1.11, 8.062, 10.325], [3.85, 1.962, 3.809], [5.776, 8.612, 3.469], [5.523, 9.558, 6.647], [4.592, 5.786, 5.596], [8.82, 0.807, 10.033], [8.675, 8.838, 9.872], [3.739, 8.832, 9.099], [1.78, 4.643, 5.587], [5.258, 2.874, 9.092], [7.943, 9.993, 7.377], [1.94, 7.481, 7.459], [7.367, 9.714, 1.432], [8.617, 2.655, 8.066], [5.834, 3.4, 3.762], [2.739, 7.43, 2.712], [0.582, 8.433, 3.439], [8.834, 7.155, 3.739], [3.998, 3.084, 6.804], [6.235, 1.62, 7.064], [8.695, 4.943, 9.37], [3.961, 6.613, 0.266], [9.51, 6.816, 0.853], [2.819, 4.506, 3.332], [0.619, 0.079, 5.242], [0.766, 0.307, 0.45], [2.429, 10.256, 3.246], [2.585, 3.128, 9.885], [6.556, 7.144, 9.735], [1.653, 5.159, 0.887], [9.505, 4.965, 6.869], [6.859, 6.89, 6.829], [5.825, 4.917, 0.07], [6.342, 4.274, 7.026], [2.306, 1.976, 1.737], [3.067, 8.371, 5.031], [9.463, 1.604, 2.118]], "Si": [[6.579, 4.87, 3.41], [1.375, 4.218, 4.005], [1.28, 0.269, 6.779], [7.693, 10.064, 10.323], [9.654, 8.439, 4.407], [5.617, 5.835, 6.902], [5.965, 9.741, 2.321], [9.884, 5.514, 8.37], [3.353, 2.058, 0.509], [5.184, 6.251, 9.72], [10.074, 1.357, 0.642], [5.253, 2.1, 2.926], [5.957, 3.281, 0.119], [2.372, 1.454, 3.265], [9.95, 7.8, 10.096], [8.865, 5.523, 3.514], [6.428, 0.073, 7.621], [0.381, 8.106, 7.33], [5.451, 2.983, 7.502], [2.217, 8.675, 3.66], [8.671, 3.261, 9.565], [0.175, 1.692, 5.228], [1.25, 4.098, 10.165], [4.596, 9.927, 9.984]]}}, "run_times": ["melt and quench on the learned potential PET-MAD-S 1.6 (with VASP's single points, to correct its pressure), 6 runs (100 to 105 atoms): 5,631 to 5,945 s each on 4 vCPUs (AMD EPYC).", "r²SCAN+rVV10 relaxation in VASP, 6 runs (100 to 105 atoms): 219 to 577 s each on 16 vCPUs (AMD EPYC).", "r²SCAN response to a field in VASP, 4 runs (100 to 105 atoms): 752 to 1,013 s each on 16 vCPUs (AMD EPYC).", "r²SCAN+rVV10 force constants in VASP, 4 runs (100 to 105 atoms): 408 to 471 s each on 16 vCPUs (AMD EPYC).", "r²SCAN+rVV10 elastic constants in VASP, 6 runs (100 to 105 atoms): 561 to 1,018 s each on 16 vCPUs (AMD EPYC, Intel Xeon).", "HSE06 levels in VASP, 4 runs (100 to 105 atoms): 78 to 95 s each on 16 vCPUs (AMD EPYC, Intel Xeon).", "r²SCAN optical spectrum in VASP, 4 runs (100 to 105 atoms): 375 to 536 s each on 16 vCPUs (AMD EPYC)."]}